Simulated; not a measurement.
{"formula": "Eu9MgB20O41S2", "space_group": "P6_3/m", "property": "relaxed structure and ground state", "method": {"name": "LDA", "program": "dft", "in_general": "The crystal is relaxed with density functional theory in a plane-wave PAW code, using LDA, the local density approximation, with spin. DFT starts from a learned potential's guess (PET-MAD or PET-OMat) where that lies near the starting structure, and from the starting structure too where the guess goes far. A few collinear magnetic orders are tried wherever a moment survives, and the relaxation keeps the starting symmetry unless such an order lowers it. All this is at 0 K, for perfectly ordered crystals, without zero-point energy, spin–orbit coupling, a Hubbard U or long-range dispersion forces.", "caveats": ["The ground state's runs didn't search the filling of the open d or f shell, so a state of lower energy, perhaps with a gap, may have been missed.", "Its PAW files were made for PBE, and in tests two programs' LDA formation energies typically differed by 0.01 eV per atom, and by 0.02 in oxides."]}, "notes": ["Eu's 4f electrons are in the valence. Functionals often place such levels poorly, and we haven't tested LDA on them."], "caution": "Some of these results are doubtful; see the notes after them.", "structure": {"cell": {"a": 8.151, "c": 24.677}, "sites": [["Eu", "6h", 0.0837, 0.3164, 0.25], ["Eu", "12i", 0.1057, 0.7672, 0.602], ["Mg", "2b", 0, 0, 0], ["B", "4f", "1/3", "2/3", 0.5294], ["B", "12i", 0.1361, 0.4992, 0.7], ["B", "12i", 0.1331, 0.7267, 0.0392], ["B", "12i", 0.1448, 0.6289, 0.1346], ["O", "4f", "1/3", "2/3", 0.5873], ["O", "6h", 0.415, 0.3897, 0.25], ["O", "12i", 0.0279, 0.395, 0.6545], ["O", "12i", 0.0772, 0.8525, 0.0535], ["O", "12i", 0.1178, 0.5925, 0.0756], ["O", "12i", 0.1769, 0.695, 0.6969], ["O", "12i", 0.1841, 0.4804, 0.1531], ["O", "12i", 0.2004, 0.7293, 0.5119], ["S", "4e", 0, 0, 0.1819]], "relaxed_in": "LDA", "starting_structure": "a measured one from the Crystallography Open Database", "before_relaxation": {"space_group": "P6_3/m", "cell": {"a": 8.271, "c": 24.919}, "sites": [["Eu", "6h", 0.0898, 0.3155, 0.25], ["Eu", "12i", 0.1081, 0.7729, 0.6038], ["Mg", "2b", 0, 0, 0], ["B", "4f", "1/3", "2/3", 0.5313], ["B", "12i", 0.1357, 0.5019, 0.6999], ["B", "12i", 0.1386, 0.7328, 0.0377], ["B", "12i", 0.1447, 0.628, 0.1318], ["O", "4f", "1/3", "2/3", 0.5886], ["O", "6h", 0.4254, 0.3911, 0.25], ["O", "12i", 0.0259, 0.3968, 0.6538], ["O", "12i", 0.0858, 0.8592, 0.0527], ["O", "12i", 0.1127, 0.5926, 0.0728], ["O", "12i", 0.1796, 0.6971, 0.6939], ["O", "12i", 0.1845, 0.4806, 0.1484], ["O", "12i", 0.2042, 0.734, 0.5132], ["S", "4e", 0, 0, 0.1711]]}}, "values": {"volume_Å3_per_atom": 9.72, "density_g_per_cm3": 5.45, "formation_energy_eV_per_atom": -2.996, "band_gap_eV": 0.0, "magnetic_order": "ferromagnetic", "net_spin_moment_μB_per_formula_unit": 57.0, "largest_atomic_spin_moment_μB": 6.3}, "measured": ["The calculation began from the structure of COD 4127432 (Chi et al., Journal of the American Chemical Society, 2019, doi:10.1021/jacs.9b04627)."], "notes_on_the_results": {"notes": ["Relaxed Eu₉MgB₂₀O₄₁S₂: space group P6_3/m, 146 atoms in the primitive cell, 9.72 Å³ per atom, 5.45 g/cm³", "Neighbours: Eu1 has 6 O (3 at 2.46, 2 at 2.66 and 1 at 2.74 Å) and 2 S at 2.86 Å [3 more O at 3.33 to 3.37 Å]. Eu2 has 8 O at 2.34 to 2.65 Å and 1 S at 3.14 Å [1 more O at 3.06 Å]. Mg has 6 O at 2.08 Å [MgO₆ octahedron, angles 84 to 96°]. B1, B2 and B4 have 4 O at 1.41 to 1.48 Å. B3 has 3 O (1 at 1.36 and 2 at 1.37 Å). O1 has 1 B at 1.43 Å and 3 Eu at 2.40 Å. O2, O6 and O7 have 2 B at 1.45 to 1.48 Å (112 to 126° apart) and 2 Eu at 2.46 to 2.74 Å. O3 and O8 have 2 B at 1.37 to 1.47 Å (128 to 130° apart) and 1 Eu at 2.34 to 2.42 Å. O4 has 1 B at 1.36 Å, 1 Mg at 2.08 Å and 2 Eu at 2.41 and 2.51 Å. O5 has 2 B at 1.37 and 1.48 Å (123° apart) and 1 Eu at 2.65 Å. S has 6 Eu (3 at 2.86 and 3 at 3.14 Å). The shortest Eu–B distance is 2.94 Å, Eu–Mg 3.51 Å and Eu–Eu 3.89 Å.", "DFT ends in this structure both from the starting structure and from a learned potential's guess.", "Formation energy: −2.996 eV per atom, from bcc Eu (space group Im-3m, antiferromagnetic in LDA), hcp Mg (space group P6_3/mmc), α-rhombohedral B (space group R-3m), O₂ molecules and orthorhombic S₈ (space group Fddd).", "A moment of about 6 μB marks Eu as trivalent, or nearly so. The real trivalent ion has no moment in its ground state, since its orbital moment, which is left out here, cancels its spin. Functionals also tend to put its one empty majority-spin 4f level too low, which can make a gap far too narrow.", "Magnetism: undecided, since a doubled cell would be over our limit of 160 atoms, and so no order that alternates from cell to cell was tried. The results here are for the lowest order that was found without doubling the cell, which is ferromagnetic, with a net moment of 57.00 μB per formula unit (μ₀M = 0.936 T). There too, the lowest states are too close to rank with confidence. The pairs that S bridges at over 140° are Eu–S–Eu at 5.89 Å (158°). The moments within atomic spheres, whose radii are about 0.4 of each atom's shortest bond and so grow with it, are Eu1 6.30, Eu2 6.14, O1 −0.04, S −0.17 μB.", "This is the lowest state found from 77 collinear starts. On the structure relaxed from parallel spins, rougher runs with fewer k-points give the states these energies in meV per Eu, by the share of pairs that are opposed: parallel, 0; none of Eu1–Eu2 at 3.89 Å, none of Eu1–Eu1 at 4.01 Å, all of Eu2–Eu2 at 5.59 Å and none of Eu1–Eu2 at 5.89 Å, +0.8; 1/4 of Eu1–Eu2 at 3.89 Å, none of Eu1–Eu1 at 4.01 Å, half of Eu2–Eu2 at 5.59 Å and 1/4 of Eu1–Eu2 at 5.89 Å, +5.0; all of Eu1–Eu2 at 3.89 Å, none of Eu1–Eu1 at 4.01 Å, none of Eu2–Eu2 at 5.59 Å and all of Eu1–Eu2 at 5.89 Å, +18.8. With the full k-points, and relaxed only where that promised a gain, the best other state lies 0.8 meV per Eu higher. The list leaves out further states, from +7.9 up.", "Band gap (LDA): none, or under 0.05 eV. Its Fermi level lies about 0.1 eV below a gap of about 2.6 eV, with 12 holes between them for every 146 atoms. The density of states at the Fermi level, averaged over about 0.1 eV, is 1.22 per eV per atom. Its spin polarisation is 100%, in favour of the majority spin. It is a half-metal: the minority spin has a gap of 3.93 eV, with the Fermi level 0.85 eV above the gap's lower edge."], "on_the_method": {"caveats": ["A moment of about 6 μB marks Eu as trivalent, or nearly so. The real trivalent ion has no moment in its ground state, since its orbital moment, which is left out here, cancels its spin. Functionals also tend to put its one empty majority-spin 4f level too low, which can make a gap far too narrow."]}}, "run_times": {"this_calculation": ["The learned potential PET-OMat, first guess at the structure, which DFT may not use (146 atoms): 31 s on 4 vCPUs (AMD EPYC).", "LDA single point, 82 runs (146 atoms, spin-polarised): from 36 s (9 k-points) to 12 min (32 k-points, light settings) on 16 vCPUs, summing to 7.1 h.", "LDA relaxation, 2 runs (146 atoms, spin-polarised): 3.8 min (32 k-points, 6 steps) and 6.1 min (50 k-points, 7 steps) on 16 vCPUs (Intel Xeon).", "LDA single point with band energies, 2 runs (146 atoms, 72 k-points, spin-polarised): 3.4 min (bands at 25 k-points) and 7.3 min (bands at 48 k-points) on 16 vCPUs.", "Together these used 119 vCPU-hours."]}}